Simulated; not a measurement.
{"formula": "SrAlSiH", "space_group": "P3m1", "property": "electronic permittivity and Born charges", "method": {"name": "HSE06 perturbation theory, with the ions held, on the structure from r²SCAN", "program": "dft", "known_error": "In our tests of HSE06 on 19 crystals without moments, the electronic permittivity was typically 2% from the measured one, and at worst 35% too low."}, "notes": ["The indices and the reflectance, at normal incidence, hold well below the gap and above the vibrations, and the polarisability is by Clausius and Mossotti's relation. A single permittivity is a mean over directions, and the single index and the reflectance follow from the mean electronic permittivity. The principal indices are listed lowest first, and the birefringence is their spread.", "Tensors have x along a and y in the plane of a and b, and a Born tensor is that of the atom at its site's listed position, with a row for each direction of the field.", "The structure's stability wasn't tested in HSE06."], "caution": "Some of these results are doubtful; see the notes after them.", "values": {"electronic_permittivity": 10.9, "refractive_index": 3.3, "principal_refractive_indices": [3.061, 3.412, 3.412], "birefringence": 0.351, "reflectance_below_the_gap": 0.286, "electronic_polarisability_Å3_per_formula_unit": 14.0, "electronic_permittivity_tensor": [[11.6, 0, 0], [0, 11.6, 0], [0, 0, 9.37]], "born_charges_e": [{"site": "Sr", "mean": 2.27, "tensor": [[2.09, 0, 0], [0, 2.09, 0], [0, 0, 2.63]]}, {"site": "Al", "mean": 1.81, "tensor": [[2.11, 0, 0], [0, 2.11, 0], [0, 0, 1.2]]}, {"site": "Si", "mean": -2.62, "tensor": [[-2.87, 0, 0], [0, -2.87, 0], [0, 0, -2.13]]}, {"site": "H", "mean": -1.46, "tensor": [[-1.33, 0, 0], [0, -1.33, 0], [0, 0, -1.71]]}]}, "structure": {"cell": {"a": 4.217, "c": 4.973}, "sites": [["Sr", "1a", 0, 0, 0], ["Al", "1b", "1/3", "2/3", 0.459], ["Si", "1c", "2/3", "1/3", 0.5534], ["H", "1b", "1/3", "2/3", 0.1099]], "relaxed_in": "r²SCAN", "starting_structure": "a calculated one from the Materials Project"}, "ground_state": {"method": "r²SCAN", "program": "dft", "energy_above_hull_meV_per_atom": 0, "magnetic_order": "none"}, "notes_on_the_results": {"notes": ["Where the gap without exact exchange is narrow or closed, as it is here, HSE06's electronic permittivity can be far off.", "The remaining notes are on the crystal's structure and ground state.", "At its size, the gap in r²SCAN is typically 20 to 40% too narrow, by our tests, and can be under half the real one."]}, "run_times": {"this_property": ["HSE06 single point (4 atoms, 5×5×5 k-mesh): 7 s on 16 vCPUs (AMD EPYC).", "HSE06 DFPT permittivity and Born charges with their ground state (4 atoms, 5×5×5 k-mesh, 800-point k-mesh for the field's response in a reduced basis, 1,440-point k-mesh for the sum of the electric susceptibility, 3×3×3 k-mesh for the exact exchange in that response): 2.9 min on 16 vCPUs (AMD EPYC).", "Together these used 49 vCPU-minutes."]}}